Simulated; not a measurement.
{"formula": "K2Zn(SeO3)2", "space_group": "R-3m", "property": "band gap", "method": {"name": "HSE06, without phonons or spin–orbit coupling, but for the values that name the coupling", "program": "dft", "known_error": "In our tests on crystals other than halides to which it gave 4 to 6 eV, HSE06 missed 14 measured band gaps by 0.4 eV on average, nearly always too narrow, and 28 edges of absorption by as much, either way."}, "notes": ["HSE06's band edges were sought on its k-mesh, at points where the ground state's bands lie at or near their edges, and where its own levels pointed to a narrower gap. So a place that symmetry doesn't fix is usually taken from those bands, and is only rough.", "Coordinates of k are in the reciprocal axes of the conventional cell."], "structure": {"cell": {"a": 5.527, "c": 18.518}, "sites": [["K", "6c", 0, 0, 0.1942], ["Zn", "3a", 0, 0, 0], ["Se", "6c", 0, 0, 0.3687], ["O", "18h", 0.1611, 0.8389, 0.5925]], "relaxed_in": "r²SCAN", "starting_structure": "a calculated one from the Open Quantum Materials Database"}, "values": {"band_gap_eV": 5.96, "gap_type": "indirect", "valence_top_at": "near k = (0.33, 0.33, 0)", "conduction_bottom_at": "Γ", "least_direct_gap_eV": 6.0, "least_direct_gap_at": "near k = (0.35, 0.3, 0.52)", "band_gap_with_spin_orbit_eV": 5.95}, "ground_state": {"method": "r²SCAN", "program": "dft", "energy_above_hull_meV_per_atom": 0, "band_gap_eV": 4.87, "magnetic_order": "none"}, "notes_on_the_results": {"notes": ["The gap with spin–orbit coupling is HSE06's, less the 0.01 eV that the coupling takes from the gap in r²SCAN on this structure."]}, "run_times": {"this_property": ["HSE06 single point with band energies (11 atoms, 36 k-points, bands at 4 k-points): 15 s on 16 vCPUs (AMD EPYC).", "r²SCAN+SOC single point with band energies (11 atoms, 4×4×4 k-mesh, with a search for the band edges over many further k-points): 6 s on 16 vCPUs (AMD EPYC).", "Together these used 5.6 vCPU-minutes.", "Of these, the runs added for a study of the band edges with spin–orbit coupling (methods run: r²SCAN+SOC) used 96 vCPU-seconds.", "A calculation may also rest on runs that weren't added for it."]}}